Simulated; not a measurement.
{"formula": "Y2ScMg6", "space_group": "P6/mmm", "property": "Bader charges", "method": {"name": "r²SCAN, with Bader's analysis of the density", "program": "our DFT code", "known_error": "In our tests on over 100 crystals, our DFT code's and VASP's mean charges of an element differed by 0.01 e in the median, and by about 0.3 e at most, in perchlorates, where our DFT code's match a calculation with all the electrons."}, "notes": ["A Bader charge is not an oxidation state: in a salt it's usually smaller, and in an alloy it also counts how the atoms share the space.", "Our own script averages the atoms' charges, and gives any maximum of the density on a bond between two like atoms of a non-metal or metalloid to those atoms.", "Electrons between the atoms, as in an electride, count as an atom's unless the density has a maximum there."], "caution": "Some of these results are doubtful; see the notes after them.", "values": {"mean_charges_e": {"Y": 0.72, "Sc": 0.46, "Mg": null}, "mean_basin_volumes_Å3": {"Y": 25.1, "Sc": 23.5, "Mg": 20.1}, "electrons_outside_the_atoms_per_formula_unit": null}, "structure": {"cell": {"a": 8.949, "c": 3.283}, "sites": [["Y", "2c", "1/3", "2/3", 0], ["Sc", "1a", 0, 0, 0], ["Mg", "6k", 0.3279, 0, 0.5]], "relaxed_in": "r²SCAN", "starting_structure": "a calculated one from the Alexandria database"}, "ground_state": {"method": "r²SCAN", "program": "our DFT code", "energy_above_hull_meV_per_atom": 42, "magnetic_order": "ferromagnetic", "kind_of_order_is_decided_in_this_method": false}, "notes_on_the_results": {"notes": ["The density has maxima away from the nuclei, whose 3.40 electrons per formula unit belong to no atom.", "Some are so faint that a small change of the density could remove them. Mg has +0.25 e with them and about −0.32 without, so its charge is not settled.", "The basins leave out 15% of the cell, where the density is under 0.001 electrons per bohr³ or belongs to no atom.", "The remaining notes are on the crystal's structure and ground state.", "DFT often gives a metal weak moments that the real one lacks, so this one's may not be real."]}, "run_times": {"this_property": ["Our DFT code, r²SCAN single point with Bader charges (9 atoms, 540 k-points, spin-polarised): 1.7 min on 4 vCPUs (AMD EPYC)."]}}